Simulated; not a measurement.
{"formula": "Ba3Cu4As4", "space_group": "C2/m", "property": "electric field gradients and quadrupole couplings", "method": {"name": "r²SCAN", "program": "dft", "known_error": "In our tests on 74 crystals, 83 quadrupole couplings of various elements lay typically 10% from the measured ones, and within 25% four times in five, though small ones can be far off."}, "notes": ["The gradients are for atoms at rest. Vzz is the tensor's principal value of largest size. A coupling is the size of eQVzz/h, for the isotope's tabulated quadrupole moment Q (Stone, IAEA, INDC(NDS)-0833, 2021). A site's number counts its element's sites in the structure's order."], "values": {"sites": {"Ba1": {"Vzz_1e21_V_per_m2": -6.49, "asymmetry": 0.18, "isotope": "137Ba", "quadrupole_coupling_size_MHz": 37.0, "highest_NQR_line_MHz": 18.6}, "Ba2": {"Vzz_1e21_V_per_m2": -7.39, "asymmetry": 0.38, "isotope": "137Ba", "quadrupole_coupling_size_MHz": 42.2, "highest_NQR_line_MHz": 21.6}, "Cu1": {"Vzz_1e21_V_per_m2": 7.04, "asymmetry": 0.0, "Vzz_axis": "along c", "isotope": "63Cu", "quadrupole_coupling_size_MHz": 37.4, "highest_NQR_line_MHz": 18.7}, "Cu2": {"Vzz_1e21_V_per_m2": 7.56, "asymmetry": 0.1, "Vzz_axis": "at 83° to its shortest bond (to As)", "isotope": "63Cu", "quadrupole_coupling_size_MHz": 40.2, "highest_NQR_line_MHz": 20.1}, "As1": {"Vzz_1e21_V_per_m2": -5.96, "asymmetry": 0.66, "isotope": "75As", "quadrupole_coupling_size_MHz": 44.8, "highest_NQR_line_MHz": 24.0}, "As2": {"Vzz_1e21_V_per_m2": 24.3, "asymmetry": 0.25, "isotope": "75As", "quadrupole_coupling_size_MHz": 183, "highest_NQR_line_MHz": 92.3}}}, "structure": {"cell": {"a": 25.205, "b": 4.273, "c": 4.893, "beta": 97.85}, "sites": [["Ba", "2a", 0, 0, 0], ["Ba", "4i", 0.3464, 0, 0.8896], ["Cu", "4i", 0.0952, 0, 0.5672], ["Cu", "4i", 0.2616, 0, 0.371], ["As", "4i", 0.1915, 0, 0.6691], ["As", "4i", 0.4479, 0, 0.4621]], "relaxed_in": "r²SCAN", "starting_structure": "a calculated one from the Alexandria database"}, "ground_state": {"method": "r²SCAN", "program": "dft", "energy_above_hull_meV_per_atom": 22, "magnetic_order": "none"}, "notes_on_the_results": {"notes": ["By Löwdin's projections, Cu1's d orbitals hold 9.75 electrons, and dxy + dx²−y² − (dxz + dyz)/2 − dz² is −0.04, with z along the axis of Vzz; Cu2's d orbitals hold 9.77 electrons, and dxy + dx²−y² − (dxz + dyz)/2 − dz² is −0.06, with z along the axis of Vzz. These counts move charge from anions to cations, so they compare only between sites with like neighbours, and to about 0.03 electron. A positive imbalance makes Vzz more positive, but uneven p orbitals, which aren't counted, often outweigh it.", "At Ba1, Ba2, As1 and As2, a coarser mesh of k-points may change the gradient by up to a quarter, or by 0.04 × 10²¹ V/m² where it is small."]}, "run_times": {"this_property": ["r²SCAN single point with electric field gradients, 2 runs (11 atoms): 18 s (400 k-points) and 37 s (800 k-points) on 16 vCPUs (AMD EPYC).", "r²SCAN single point (11 atoms, 400 k-points): 25 s on 16 vCPUs (AMD EPYC).", "Together these used 21 vCPU-minutes."]}}